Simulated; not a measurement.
{"formula": "C6H14F4HfN2O2", "space_group": "C2/c", "property": "orbital make-up of the electronic states", "method": {"name": "r²SCAN+rVV10, with Löwdin's projections of the states", "program": "our DFT code", "known_error": "In our tests on 61 crystals, our DFT code and VASP agreed within 0.05 eV on a centre and 1 point on a share nine times in ten, but another choice of orbitals often changes a share by 10 to 60% of itself, and typically moves a centre by 0.1 eV, or by 0.3 for an early metal's d and 0.7 for a metal's p."}, "notes": ["Our DFT code projects the states on free atoms' orbitals, made orthogonal by Löwdin's method, and our own script averages over energy, so counts and shares are approximate.", "A shell's centre is the mean energy of the middle 80% of its filled states, over all its element's atoms, and its marks are the means around their 10% and 90% points. Its count includes its share of the bonds, so a formally empty shell has one too.", "What a shell has below the lowest energy that is counted, as in the 2s bands of N, O and F, is left out, so its count can be short.", "Energies are from the valence-band top, and states are counted down to −12 eV. A shell may have gaps between its marks, so its centre is a mean and needn't be a level. Weight in a distant band can pull a mark far out, and the centre too.", "The shares of the highest filled and the lowest empty state are means over any states that are degenerate with them. Those within 0.3 eV can differ, since a flatter band nearby can outweigh that state.", "The rest of the states lies in shells that aren't named, such as most elements' outer s, or in no orbital, as between the atoms. Most metals' empty p shells aren't projected on, so their neighbours' counts and shares take in part of that weight.", "These states are calculated without spin–orbit coupling, which would split Hf 5d.", "The remaining notes are on the crystal's structure and ground state.", "In a crystal of molecules, the gap in r²SCAN+rVV10 was typically 35 to 45% narrower than by G₀W₀ in our tests."], "values": {"filled_shells": {"N 2p": {"electrons_per_atom": 2.8, "centre_eV": -3.87, "lower_mark_eV": -6.9, "upper_mark_eV": -0.1}, "H 1s": {"electrons_per_atom": 0.6, "centre_eV": -4.42, "lower_mark_eV": -8.0, "upper_mark_eV": -1.7}, "Hf 5d": {"electrons_per_atom": 1.5, "centre_eV": -3.77, "lower_mark_eV": -6.3, "upper_mark_eV": -2.5}, "C 2p": {"electrons_per_atom": 2.8, "centre_eV": -4.51, "lower_mark_eV": -7.4, "upper_mark_eV": -2.5}, "O 2p": {"electrons_per_atom": 4.7, "centre_eV": -3.34, "lower_mark_eV": -7.1, "upper_mark_eV": -0.6}, "F 2p": {"electrons_per_atom": 5.6, "centre_eV": -2.72, "lower_mark_eV": -3.9, "upper_mark_eV": -2.0}}, "shares_within_0.3_eV_of_the_valence_band_top_percent": {"N 2p": 42, "O 2p": 26, "H 1s": 15, "C 2p": 13, "F 2p": 2, "Hf 5d": 1, "the rest": 1}, "shares_within_0.3_eV_of_the_conduction_band_bottom_percent": {"C 2p": 46, "N 2p": 19, "Hf 5d": 17, "O 2p": 6, "H 1s": 5, "F 2p": 2, "the rest": 4}, "shares_of_the_highest_filled_state_percent": {"N 2p": 42, "O 2p": 27, "H 1s": 14, "C 2p": 13, "F 2p": 2, "the rest": 1}, "shares_of_the_lowest_empty_state_percent": {"C 2p": 46, "N 2p": 18, "Hf 5d": 18, "O 2p": 6, "H 1s": 5, "F 2p": 2, "the rest": 5}}, "structure": {"cell": {"a": 13.835, "b": 6.849, "c": 11.31, "beta": 99.86}, "sites": [["N", "8f", 0.1418, 0.0803, 0.017], ["H", "8f", 0.017, 0.2441, 0.0101], ["H", "8f", 0.0742, 0.0674, 0.1691], ["H", "8f", 0.1407, 0.146, 0.6409], ["H", "8f", 0.205, 0.1293, 0.4198], ["H", "8f", 0.2046, 0.0686, 0.1982], ["H", "8f", 0.2117, 0.4992, 0.4703], ["H", "8f", 0.2363, 0.1157, 0.8927], ["Hf", "4e", 0, 0.5076, 0.25], ["C", "8f", 0.0752, 0.2, 0.9614], ["C", "8f", 0.1398, 0.0134, 0.1386], ["C", "8f", 0.2231, 0.0127, 0.9611], ["O", "8f", 0.0779, 0.2632, 0.857], ["F", "8f", 0.0744, 0.3099, 0.3531], ["F", "8f", 0.0995, 0.4664, 0.6447]], "relaxed_in": "r²SCAN+rVV10", "starting_structure": "a measured one from the Crystallography Open Database"}, "ground_state": {"method": "r²SCAN+rVV10", "program": "our DFT code", "energy_above_hull_meV_per_atom": 142, "magnetic_order": "none"}, "notes_on_the_results": {"notes": ["The remaining notes are on the crystal's structure and ground state.", "Its volume ends 6% smaller than in the measured structure from which it began. The calculation leaves out thermal and zero-point expansion."]}, "run_times": {"this_property": ["Our DFT code, r²SCAN+rVV10 single point with density of states (58 atoms, 48 k-points, 405-point k-mesh for the density of states): 2.2 min on 16 vCPUs (Intel Xeon)."]}}